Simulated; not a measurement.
{"property": "migration barrier of a dopant or an impurity", "host": "TiO2", "host_structure": "anatase", "guest": "W", "defect": "interstitial W", "charge": 6, "unpaired_electrons": 0, "choice_of_charge": "A rough first look in r²SCAN tried the charges +6, +5, +4, +3 and +2, and set aside +2, for which it had no lowest form that held its carriers. This one was taken as the lowest of the rest over part of the gap. It needn't be the stable one at a given Fermi level.", "definition": "The highest point of the lowest path that was found on which the guest can travel without end in at least one direction, counted from the defect's lowest form (a form is a relaxed local minimum), at a fixed charge and spin. As for diffusion in equilibrium, the path needn't pass through that form, though a guest that starts there has to get out of it first. The guest may take a host atom's site while that atom stays beside it (within 3.3 Å for the lowest form, unless the path has a lower one, and about 4.7 Å on the way, or 0.3 Å more in the larger cell). It leaves out the energy to form the defect, and any trapping at others.", "method": "Plane-wave PAW DFT in our DFT code, on the host's r²SCAN lattice, with the supercell fixed and all atoms free. Forms were relaxed from many starts and joined by climbing-image elastic bands, in r²SCAN at 420 eV, in 96 sites with one mean-value k-point. The search then went on from its low forms and hops in 216 sites with one mean-value k-point. In all it took 151 relaxations and 135 bands in r²SCAN. r²SCAN's barrier is from single points on the deciding structures, at 520 eV with 2×2×2 k-points. HSE06's adds to each of those the change from r²SCAN to HSE06 in the 96-site cell, where both relaxed the forms and the bands. HSE06 had no search of its own. The barrier has no spin polarisation. Single points at 420 eV, with the searches' k-points, then tested the lowest form and the highest saddle against r²SCAN's triplet and, if that lay under 2.5 eV above, against a start with opposite spins. Warnings about magnetism can come from those. A charged cell has a uniform background, and no correction, which would nearly cancel in a barrier. There is no zero-point, thermal, spin–orbit or added dispersion term.", "known_errors": "Against measured barriers of interstitials, r²SCAN missed 13 in covalent semiconductors, mostly silicon, by 0.11 eV on average (at worst 0.75 too low); 5 of H, Li and He in TiO₂, SnO₂ and In₂O₃ by 0.42 eV on average (at worst 1.15 too low); and 10 loosely measured ones, most in nitrides, by 0.43 eV on average (at worst 1.15 too low). HSE06 did about as well. None was of a halogen or in HfO₂, ZrO₂ or Al₂O₃, and a measured barrier can include trapping or be along a harder direction. The search can miss a lower form or path. A second one, with other random starts and twice the effort, moved 3 of 97 barriers by over 0.1 eV. VASP, on the same structures, came within 0.02 eV of 18 r²SCAN barriers of closed-shell defects in hosts with a gap, on average, and 0.11 at worst.", "doubts": ["Some of these results are doubtful; see the notes after them."], "migration_barrier_eV": {"r2SCAN": 2.61, "HSE06": 2.69}, "r2SCAN_barrier_is_for_travel": "in all three dimensions", "directions": {"about": "These are r²SCAN's as relaxed, and those by extent count from form A. Directions and planes are in the conventional cell, and stand for their equivalents, which together may span more dimensions than one path does. All but the lowest had a lighter search, and so are upper bounds.", "r2SCAN_barriers_by_extent_of_travel_eV": {"in all three dimensions": 2.62}, "if_it_never_rests_on_a_host_site": {"r2SCAN_barrier_eV": 1.67, "from_a_form_whose_r2SCAN_energy_is_eV": 0.94, "which_is": "W between the sites. Nearest to the guest are 6 O at 1.89 to 1.94 Å."}}, "path": {"about": "Structures and energies here are r²SCAN's as relaxed, before the final single points, and energies count from form A. A letter stands for all of a form's copies by symmetry, and a hop may be taken either way. Up to five of the lowest forms are listed, with those on the path. Other atoms than those named may lie well off their sites.", "forms": {"A": {"r2SCAN_energy_eV": 0.0, "is": "W on a site of Ti, with a displaced Ti atom 3.0 Å from it. Nearest to the guest are 6 O at 1.79 to 2.08 Å."}, "B": {"r2SCAN_energy_eV": 0.06, "is": "W on a site of Ti, with a displaced Ti atom 3.0 Å from it. Nearest to the guest are 6 O at 1.80 to 2.09 Å."}, "C": {"r2SCAN_energy_eV": 0.94, "is": "W between the sites. Nearest to the guest are 6 O at 1.89 to 1.94 Å."}, "D": {"r2SCAN_energy_eV": 1.27, "is": "W between the sites. Nearest to the guest are 5 O at 1.78 to 1.88 Å."}, "E": {"r2SCAN_energy_eV": 1.29, "is": "W on a site of Ti, with a displaced Ti atom 2.9 Å from it. Nearest to the guest are 6 O at 1.81 to 2.05 Å."}}, "hops": [{"hop": 1, "between": ["C", "D"], "largest_moves": "O by 0.8 Å and W by 0.4 Å", "r2SCAN_energies_along_it_eV": [0.94, 1.15, 1.33, 1.29, 1.27]}, {"hop": 2, "between": ["D", "D"], "largest_moves": "W by 2.4 Å", "r2SCAN_energies_along_it_eV": [1.27, 1.68, 2.55, 2.62, 2.54, 2.29, 1.52, 1.27], "is_the_highest": true}], "a_sequence_of_hops_that_repeats": [1, 2, 1], "at_the_highest_saddle": "Nearest to the guest are 6 O at 1.87 to 1.93 Å.", "r2SCAN_top_of_the_lowest_path_found_that_passes_through_A_as_relaxed_eV": 2.98}, "r2SCAN_as_relaxed_by_sites_in_the_supercell_eV": {"96": 2.47, "216": 2.62, "96, for the larger cell's form and saddle": 2.47}, "structures": {"about": "The cells are the host's r²SCAN ones. The atoms are those within 4.5 Å of the guest, in Å from it, as r²SCAN relaxed them. The saddle needn't lie beside the lowest form.", "space_group": "I4_1/amd (141)", "conventional_cell_ang": [[3.778, 0.0, 0.0], [0.0, 3.778, 0.0], [0.0, 0.0, 9.583]], "supercell_ang": [[0.0, 11.334, -9.583], [-11.334, 0.0, -9.583], [-11.334, 0.0, 9.583]], "lowest_form": ["W 0.00 0.00 0.00", "O -1.76 0.13 0.30", "O 0.22 -1.75 -0.31", "O 0.17 0.12 1.89", "O 0.11 0.14 -1.92", "O 0.16 2.01 -0.33", "O 2.04 0.32 0.25", "Ti 2.10 2.08 -0.47", "Ti -1.83 0.15 2.49", "Ti 0.18 -1.83 -2.53", "Ti 2.16 0.14 2.45", "Ti 0.00 2.12 -2.49", "O -1.68 -1.73 2.77", "O 2.06 2.05 -2.29", "O -1.71 -1.71 -2.81", "Ti -3.78 0.15 -0.06", "Ti 0.18 -3.79 0.02", "O -1.65 2.05 2.76", "O 2.03 -1.74 2.75", "O 2.07 -1.66 -2.81", "O -1.77 2.01 -2.81", "O 2.05 2.05 2.71", "O -1.70 -3.61 0.38", "O -3.61 -1.73 -0.43", "O -3.62 0.17 1.95", "O 0.19 -3.62 -1.98", "Ti 0.00 4.13 0.02", "Ti 4.16 -0.01 -0.02", "O 0.18 -3.68 1.97", "O -3.63 2.04 -0.43", "O -3.68 0.16 -2.01", "O 2.06 -3.66 0.39", "O 2.06 3.78 0.26", "O 3.92 -1.77 -0.41", "O -1.77 3.94 0.38", "O 0.08 3.93 -1.96", "O 3.95 0.11 1.92", "O 0.19 4.01 1.92", "O 3.96 2.04 -0.33"], "highest_saddle": ["W 0.00 0.00 0.00", "O 0.00 1.12 -1.50", "O 0.00 -1.12 1.50", "O 1.51 0.93 0.75", "O -1.51 0.93 0.75", "O -1.51 -0.94 -0.76", "O 1.51 -0.94 -0.76", "Ti -2.16 1.16 -1.35", "Ti 2.16 -1.17 1.35", "Ti 2.16 1.17 -1.35", "Ti -2.16 -1.17 1.35", "O 0.00 2.96 1.59", "O 0.00 -2.97 -1.59", "O 2.05 2.88 -0.79", "O -2.05 2.88 -0.79", "O 2.05 -2.88 0.79", "O -2.05 -2.88 0.79", "Ti -1.89 3.00 1.24", "Ti 1.89 3.00 1.24", "Ti 1.89 -3.00 -1.24", "Ti -1.89 -3.00 -1.24", "O 1.90 -1.02 3.17", "O -1.90 -1.02 3.17", "O -1.90 1.02 -3.17", "O 1.90 1.02 -3.17", "Ti 0.00 -0.98 3.71", "Ti 0.00 0.98 -3.71", "O 0.00 0.93 3.94", "O 0.00 -0.93 -3.94", "O -3.87 -0.82 1.56", "O 3.87 -0.82 1.56", "O 3.87 0.82 -1.56", "O -3.87 0.82 -1.56"]}, "notes_on_the_results": {"doubts": ["In r²SCAN a form with the displaced host atom further from the guest, or the host further rearranged, lies up to 0.5 eV below the lowest compact form. It isn't the zero here, so the barrier may be too low by that much, or the defect may break up before it travels."]}, "warnings_in_any_run_including_those_set_aside": {"cutoff_below_recommended": "The cutoff of 420 eV is below the recommended 500 eV.", "changed_orbitals": "An atom's p, d or f electrons moved to other orbitals or atoms between two SCF runs.", "lost_moment": "An atom or the cell lost its initial magnetic moment.", "changed_spin": "The magnetic moment of an atom or the cell changed by 0.2 Bohr magnetons between two SCF runs.", "neb_electronic_states": "The barrier may be based on energies from two different electronic states.", "neb_end_point": "The first end point is at least 1.569 eV higher than another geometry on the same side of the energy maximum, so the barrier from this end point is underestimated."}, "run_times": ["a first look at one charge, with several r²SCAN relaxations side by side, in our DFT code (97 atoms): 554 s on 16 vCPUs (AMD EPYC).", "a stretch of the search, which is many r²SCAN relaxations and elastic bands, in our DFT code, 6 runs (97 to 217 atoms): 439 to 6,502 s each on 16 vCPUs (AMD EPYC).", "r²SCAN single point, in our DFT code, 2 runs (97 atoms): 26 to 27 s each on 16 vCPUs (AMD EPYC).", "r²SCAN single point, at the higher cutoff and on the finer mesh, in our DFT code, 5 runs (217 atoms): 197 to 236 s each on 16 vCPUs (AMD EPYC).", "relaxations in r²SCAN and then in HSE06, in our DFT code, 2 runs (97 atoms): 90 to 98 s each on 16 vCPUs (AMD EPYC).", "elastic bands in r²SCAN and then in HSE06, with their ends' relaxations, in our DFT code, 3 runs (97 atoms): 446 to 757 s each on 16 vCPUs (AMD EPYC).", "HSE06 single point, in our DFT code (97 atoms): 64 s on 16 vCPUs (AMD EPYC).", "r²SCAN single points that test a closed shell against spin-polarised states, in our DFT code, 3 runs (97 to 217 atoms): 61 to 374 s each on 16 vCPUs (AMD EPYC)."]}